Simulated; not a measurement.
{"formula": "KInTi2O6", "space_group": "C2/c", "property": "effective masses", "method": {"name": "r²SCAN without spin–orbit coupling or phonons, as the bare bands' conductivity masses, averaged over each edge's carriers at 300 K", "program": "The DFT code and BoltzTraP2 26.3.1"}, "notes": ["A carrier's mass is the harmonic mean over directions.", "The distance to the next band is the least at one k-point, among the states within 0.1 eV of the edge.", "Coordinates of k are in the reciprocal axes of the conventional cell.", "The remaining notes are on the crystal's structure and ground state.", "In a wide-gap oxide of Ti, V, Nb, Ta, Mo or W, the gap in r²SCAN is typically 0 to 15% below the measured edge of absorption, by our tests."], "caution": "Some of these results are doubtful; see the notes after them.", "structure": {"cell": {"a": 10.581, "b": 9.675, "c": 5.858, "beta": 106}, "sites": [["K", "4e", 0, 0.1901, 0.25], ["In", "4e", 0, 0.5894, 0.25], ["Ti", "8f", 0.2127, 0.0936, 0.8023], ["O", "8f", 0.1072, 0.4235, 0.1249], ["O", "8f", 0.1501, 0.0086, 0.0301], ["O", "8f", 0.1474, 0.2615, 0.7347]], "relaxed_in": "r²SCAN", "starting_structure": "a calculated one from the Open Quantum Materials Database"}, "values": {"electron_mass_mₑ": 4.0, "electron_masses_by_direction_mₑ": {"along b": 2.7, "at 4° from c": 3.0, "at 4° from the normal to the bc plane": 20}, "electron_density_of_states_mass_mₑ": 6.8, "effective_density_of_conduction_states_at_300_K_per_cm3": 4.4e+20, "conduction_bottom_at": "near k = (0, 0.63, 0)", "distance_to_the_next_conduction_band_eV": 0.04, "hole_mass_mₑ": 6.8, "hole_masses_by_direction_mₑ": {"along c": 4.2, "along b": 7.6, "normal to the bc plane": 14}, "hole_density_of_states_mass_mₑ": 10, "effective_density_of_valence_states_at_300_K_per_cm3": 8.1e+20, "valence_top_at": "zone-boundary point k = (1, 0, 0)", "distance_to_the_next_valence_band_eV": 0.0}, "ground_state": {"method": "r²SCAN", "program": "dft", "energy_above_hull_meV_per_atom": 31, "magnetic_order": "none"}, "notes_on_the_results": {"on_the_method": {"known_error": "We have no test on bands as narrow as its electrons' and holes', whose masses depend strongly on the functional, and whose real carriers often hop as small polarons."}}, "run_times": {"this_property": ["r²SCAN single point with band energies, 5 runs (20 atoms, 36 k-points): from 10 s (bands at 55 k-points) to 38 s (bands at 320 k-points) on 16 vCPUs (Intel Xeon), summing to 2.1 min.", "r²SCAN single point with band energies (20 atoms, 36 k-points, bands at 1 k-point): 15 s on 4 vCPUs (Intel Xeon).", "BoltzTraP2, band interpolation and Boltzmann transport (20 atoms, 12 bands, 495 irreducible k-points): 6 s on 4 vCPUs (Intel Xeon).", "Together these used 34 vCPU-minutes."]}}